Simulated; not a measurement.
{"formula": "K2TlAuCl6", "space_group": "P-1", "property": "effective masses", "method": {"name": "r²SCAN+rVV10 without spin–orbit coupling or phonons, as the bare bands' conductivity masses, averaged over each edge's carriers at 300 K", "program": "The DFT code and BoltzTraP2 26.3.1"}, "notes": ["A carrier's mass is the harmonic mean over directions.", "The distance to the next band is the least at one k-point, among the states within 0.1 eV of the edge.", "Spin–orbit coupling on its heavy atoms can change the masses markedly.", "Coordinates of k are in the reciprocal axes of the conventional cell."], "caution": "Some of these results are doubtful; see the notes after them.", "values": {"electron_mass_mₑ": 0.39, "electron_masses_by_direction_mₑ": {"at 19° from the normal to the ab plane": 0.22, "at 9° from [110]": 0.34, "at 16° from [1−10]": 6.1}, "electron_density_of_states_mass_mₑ": 0.93, "effective_density_of_conduction_states_at_300_K_per_cm3": 2.2e+19, "conduction_bottom_at": "zone-boundary point k = (0.5, −0.5, 0)", "distance_to_the_next_conduction_band_eV": 2.78, "hole_mass_mₑ": 0.94, "hole_masses_by_direction_mₑ": {"at 20° from [01−1]": 0.56, "at 21° from the normal to the bc plane": 0.88, "at 12° from [011]": 3.6}, "hole_density_of_states_mass_mₑ": 1.3, "effective_density_of_valence_states_at_300_K_per_cm3": 3.6e+19, "valence_top_at": "zone-boundary point k = (0.5, 0, 0)", "distance_to_the_next_valence_band_eV": 1.02}, "structure": {"cell": {"a": 6.822, "b": 6.888, "c": 7.628, "alpha": 96.4, "beta": 112.96, "gamma": 115.6}, "sites": [["K", "2i", 0.4861, 0.72, 0.2296], ["Tl", "1a", 0, 0, 0], ["Au", "1g", 0, 0.5, 0.5], ["Cl", "2i", 0.0292, 0.2979, 0.8245], ["Cl", "2i", 0.1392, 0.295, 0.3728], ["Cl", "2i", 0.4721, 0.1813, 0.1655]], "relaxed_in": "r²SCAN+rVV10", "starting_structure": "a calculated one from the Alexandria database"}, "ground_state": {"method": "r²SCAN+rVV10", "program": "dft", "energy_above_hull_meV_per_atom": 63, "magnetic_order": "none"}, "notes_on_the_results": {"notes": ["HSE06 puts the conduction bottom near k = (0.29, −0.29, 0.1), so the electrons' masses may differ from these.", "The gap of these bands, 0.70 eV, is well under HSE06's with spin–orbit coupling, 1.19, so a light band's mass is probably too light.", "The remaining notes are on the crystal's structure and ground state.", "In our tests on compounds of Rh, Ir, Pd, Pt or Au with oxygen or a halogen, so narrow a gap in r²SCAN+rVV10 was typically 45 to 65% narrower than HSE06's, which may itself be too wide."], "on_the_method": {"known_error": "These bands' gap is far from HSE06's, which our tests don't cover, and a light band's mass can then be off by a factor of two or more."}}, "run_times": {"this_property": ["r²SCAN+rVV10 single point with band energies, 5 runs (10 atoms, 100 k-points): from 8 s (bands at 262 k-points) to 23 s (bands at 291 k-points) on 16 vCPUs, summing to 85 s.", "BoltzTraP2, band interpolation and Boltzmann transport (10 atoms, 2 bands, 605 irreducible k-points): 4 s on 4 vCPUs (Intel Xeon).", "Together these used 23 vCPU-minutes."]}}